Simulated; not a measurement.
{"formula": "RbLuPo2", "space_group": "R-3m", "property": "Bader charges", "method": {"name": "r²SCAN+rVV10, with Bader's analysis of the density", "program": "our DFT code", "known_error": "In our tests on over 100 crystals, our DFT code's and VASP's mean charges of an element differed by 0.01 e in the median, and by about 0.3 e at most, in perchlorates, where our DFT code's match a calculation with all the electrons."}, "notes": ["A Bader charge is not an oxidation state: in a salt it's usually smaller, and in an alloy it also counts how the atoms share the space.", "Our own script averages the atoms' charges, and gives any maximum of the density on a bond between two like atoms of a non-metal or metalloid to those atoms.", "The values leave out spin–orbit coupling.", "The remaining notes are on the crystal's structure and ground state.", "Nearly all the compounds of Po from which the hull is built are copies of like elements' compounds, so a missing competing phase is likelier than usual.", "Without spin–orbit coupling, the gap in r²SCAN+rVV10 of a compound of Pb, Bi or Po can be far wider than the real one, as it is in PbTe and Bi₂Te₃.", "With spin–orbit coupling a gap in r²SCAN+rVV10 is usually too narrow, so it needn't be nearer the real one than the gap without."], "structure": {"cell": {"a": 4.514, "c": 25.826}, "sites": [["Rb", "3a", 0, 0, 0], ["Lu", "3b", 0, 0, 0.5], ["Po", "6c", 0, 0, 0.2335]], "relaxed_in": "r²SCAN+rVV10", "starting_structure": "a guess, made by putting other elements into another crystal's structure, with its cell estimated from like compounds, by learned potentials and a fit to DFT's volumes"}, "values": {"mean_charges_e": {"Rb": 0.76, "Lu": 1.77, "Po": -1.26}, "mean_basin_volumes_Å3": {"Rb": 30.1, "Lu": 17.0, "Po": 52.4}}, "ground_state": {"method": "r²SCAN+rVV10", "program": "our DFT code", "energy_above_hull_meV_per_atom": 0, "magnetic_order": "none"}, "run_times": {"this_property": ["Our DFT code, r²SCAN+rVV10 single point with Bader charges (4 atoms, 256 k-points): 12 s on 4 vCPUs (AMD EPYC)."]}}